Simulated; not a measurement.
{"formula": "GaNb4S8", "space_group": "F-43m", "property": "relaxed structure and ground state", "method": {"name": "OFR2", "program": "VASP 6.6.1", "in_general": "The crystal is relaxed with density functional theory in VASP, a plane-wave PAW code, using OFR2, a meta-GGA functional that takes the density's Laplacian in place of the orbitals' kinetic energy, with spin. DFT starts from a learned potential's guess (PET-MAD or PET-OMat) where that lies near the starting structure, and from the starting structure too where the guess goes far. A few collinear magnetic orders are tried wherever a moment survives, and the relaxation keeps the starting symmetry unless such an order lowers it. All this is at 0 K, for perfectly ordered crystals, without zero-point energy, spin–orbit coupling, a Hubbard U or long-range dispersion forces. VASP gives the energies, forces and stresses, and our own optimiser moves the atoms and the cell, with the stress corrected for the finite cutoff. In our tests 14 of 17 magnets with up to four atoms gave a result, for 4 to 38 core-hours each, and most larger ones hadn't after three hours on 16 CPUs. Its stress missed its energy's slope by enough to move the volumes of elemental H, Mn and Fe by 4 to 5%, and its forces on Zr were noisy by up to 0.08 eV/Å. Two elements that it doesn't take here converged in it to energies that seem too low by over 0.1 eV per atom, and a compound could do the same.", "caveats": ["In our tests this functional took one or more elements, which it isn't run on, to energies that seem too low by over 0.1 eV per atom. A compound could do the same."]}, "values": {"volume_Å3_per_atom": 19.06, "density_g_per_cm3": 4.68, "formation_energy_eV_per_atom": -1.131, "band_gap_eV": 0.0, "magnetic_order": "none"}, "structure": {"cell": {"a": 9.971}, "sites": [["Ga", "4a", 0, 0, 0], ["Nb", "16e", 0.3947, 0.3947, 0.3947], ["S", "16e", 0.1331, 0.1331, 0.1331], ["S", "16e", 0.633, 0.633, 0.633]], "relaxed_in": "OFR2", "starting_structure": "a measured one from the Crystallography Open Database", "before_relaxation": {"space_group": "F-43m", "cell": {"a": 9.985}, "sites": [["Ga", "4a", 0, 0, 0], ["Nb", "16e", 0.3946, 0.3946, 0.3946], ["S", "16e", 0.1329, 0.1329, 0.1329], ["S", "16e", 0.6328, 0.6328, 0.6328]]}}, "measured": ["Measured at 293 K: a = 9.985 Å (Pocha et al., Journal of the American Chemical Society, 2005; COD 4100183). The relaxed volume is 0.4% smaller. In the measured cell, the relaxed fractional coordinates put every atom within 0.01 Å of its measured place."], "notes_on_the_results": {"notes": ["Relaxed GaNb₄S₈: space group F-43m, 13 atoms in the primitive cell, 19.06 Å³ per atom, 4.68 g/cm³", "Neighbours: Ga has 4 S at 2.30 Å [GaS₄ tetrahedron]. Nb has 6 S (3 at 2.41 and 3 at 2.64 Å) and 3 Nb at 2.97 Å [NbS₆ octahedron, angles 77 to 102°]. S1 has 1 Ga at 2.30 Å and 3 Nb at 2.64 Å. S2 has 3 Nb at 2.41 Å.", "Formation energy: −1.131 eV per atom, from α-Ga (space group Cmce), bcc Nb (space group Im-3m) and orthorhombic S₈ (space group Fddd).", "Magnetism: no moments. No lower state came from starting with parallel spins.", "Band gap (OFR2): none, so it is a metal. The density of states at the Fermi level, averaged over about 0.1 eV, is 0.50 per eV per atom."]}, "run_times": {"this_calculation": ["VASP, OFR2 single point, 4 runs (13 atoms): from 7.3 min (5×5×5 k-mesh, light settings) to 12 min (6×6×6 k-mesh) on 4 vCPUs (AMD EPYC), summing to 42 min.", "The learned potential PET-OMat, finite-difference Hessian to precondition DFT's relaxation (13 atoms): 9 s on 4 vCPUs (Intel Xeon).", "VASP, OFR2 relaxation (13 atoms, 5×5×5 k-mesh, 3 steps): 6.0 min on 16 vCPUs (AMD EPYC).", "VASP, OFR2 single point with band energies (13 atoms, 6×6×6 k-mesh, bands at 32 k-points): 5.6 min on 16 vCPUs (Intel Xeon).", "Together these used 5.9 vCPU-hours."]}}